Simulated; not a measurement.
{"formula": "In3Te4", "space_group": "R-3m", "property": "Bader charges", "method": {"name": "r²SCAN+rVV10, with Bader's analysis of the density", "program": "our DFT code", "known_error": "In our tests on over 100 crystals, our DFT code's and VASP's mean charges of an element differed by 0.01 e in the median, and by about 0.3 e at most, in perchlorates, where our DFT code's match a calculation with all the electrons."}, "notes": ["Sites are numbered by element in the order of the structure's list, and are given only where an element's atoms differ by 0.05 e or more.", "A Bader charge is not an oxidation state: in a salt it's usually smaller, and in an alloy it also counts how the atoms share the space.", "Our own script averages the atoms' charges, and gives any maximum of the density on a bond between two like atoms of a non-metal or metalloid to those atoms.", "Electrons between the atoms, as in an electride, count as an atom's unless the density has a maximum there.", "The values leave out spin–orbit coupling."], "values": {"mean_charges_e": {"In": 0.8, "Te": -0.6}, "charges_of_unlike_sites_e": {"Te1": -0.52, "Te2": -0.68}, "mean_basin_volumes_Å3": {"In": 21.1, "Te": 38.4}}, "structure": {"cell": {"a": 4.279, "c": 41.022}, "sites": [["In", "3a", 0, 0, 0], ["In", "6c", 0, 0, 0.4257], ["Te", "6c", 0, 0, 0.1279], ["Te", "6c", 0, 0, 0.2907]], "relaxed_in": "r²SCAN+rVV10", "starting_structure": "a calculated one from the Materials Project"}, "ground_state": {"method": "r²SCAN+rVV10", "program": "our DFT code", "energy_above_hull_meV_per_atom": 23, "magnetic_order": "none"}, "run_times": {"this_property": ["Our DFT code, r²SCAN+rVV10 single point with Bader charges (7 atoms, 432 k-points): 13 s on 4 vCPUs (AMD EPYC)."]}}